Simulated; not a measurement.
{"material": "P-31m Ta₂N(0001) on Pm-3m YbIn(111)", "family": "joints between two conductors", "design": {"substrate": "YbIn", "film": "Ta2N", "fit": 1}, "method": "One abrupt interface between two stoichiometric slabs in vacuum, at 0 K, with the film strained to the substrate. Indices are on the axes of each space group's standard setting. Each crystal was relaxed beforehand in r²SCAN+rVV10 in VASP. The learned potential PET-MAD ranked its faces and endings, and with D3 chose the arrangement, and but for magnetic metals and some other magnets set the film's thinning and inner displacements and each slab's far face, which DFT holds as they are. r²SCAN+rVV10 in our DFT code (PAW, 480 eV, dipole correction) relaxed up to 6 Å on each side of the interface, and the same atoms of each slab alone, for up to three pairs of endings. The values are those of the pair with the highest work of separation less the cost of its two cuts, which is the potential's less what the bare slabs gain in DFT.", "check_against_measurements": {"summary": "The works were compared with published values for 30 pairs. The 6 pairs of solid elements, whose values rest on estimated surface energies, were 0.27 J/m² off (root mean square), but the 24 of a metal on a carbide, nitride or boride, mostly measured as liquid drops and then raised by 28% (the median by which the solid metals' calculated surface energies exceed their liquids' measured surface tensions), were 1.3 J/m² too high on average, and their differences hardly beat predicting none (1.15 against 1.26 J/m²). The work functions of 41 faces, nearly all of elements, were 0.31 eV off, and 0.11 eV too low on average. Works between other compounds, and the distance, are unchecked. About a fifth of the library was added after this comparison: most of its magnets, ordered alloys and semimetals, every crystal of over 24 atoms, and those with Pr, Nd or a noble gas.", "properties": {"work of separation": {"bar": "missed, with an error in a change of 1.18 J/m², against a bar of 0.45 and 1.44 for predicting no change", "least_change_taken_as_resolved": "1.45 J/m²"}, "contact potential": {"bar": "missed, with an error in a change of 0.41 eV, against a bar of 0.30 and 0.82 for predicting no change", "least_change_taken_as_resolved": "0.45 eV"}}}, "warnings": ["Nothing tests how far the two crystals would react in time, or whether this interface could be grown. Other faces, endings or oxygen contents can give very different values."], "caution": "Some of these results are doubtful; see the notes after them.", "substrate": {"formula": "YbIn", "space_group": "Pm-3m", "lattice_lengths_A": [3.741, 3.741, 3.741], "face": "(111)", "cells_in_the_ending": 1, "outer_planes_before_relaxing": "In, Yb at 1.1 Å, In at 2.2 Å", "on_the_relaxed_bare_face": "each element's outermost atom lies at a depth of 0.0 Å for In and 0.9 Å for Yb", "bare_work_function_eV": 4.29}, "film": {"formula": "Ta2N", "space_group": "P-31m", "lattice_lengths_A": [5.279, 5.279, 4.923], "face": "(0001)", "cells_in_the_ending": 1, "outer_planes_before_relaxing": "Ta₃, N at 1.2 Å, Ta₃ at 2.4 Å", "on_the_relaxed_bare_face": "each element's outermost atom lies at a depth of 0.0 Å for Ta and 1.1 Å for N", "note": "The lattice lengths are the unstrained crystal's, and the bare levels the strained film's.", "bare_work_function_eV": 4.91}, "fit": "1 cell of Ta₂N(0001) on 1 of YbIn(111), with [2-1-10] along [10-1], in 24.2 Å² and 39 atoms; the film is strained by +0.2% and +0.2% in the plane and −0.1% along its normal", "values": {"work_of_separation_J_per_m2": 2.95, "shortest_distance_across_A": 2.97, "contact_potential_eV": 0.63}, "standard_errors": {}, "definitions": {"work_of_separation_J_per_m2": "The energy to part the interface into two relaxed slabs, with the film still strained.", "shortest_distance_across_A": "The shortest distance between an atom of the substrate and one of the film.", "contact_potential_eV": "The film's work function less the substrate's, on the bare faces that join."}, "search": ["the learned potential PET-MAD, with D3's dispersion, relaxed 64 placings of 6 pairs of endings, and has a work of separation of 3.37 J/m² for this one", "YbIn ends, before relaxing and in one cell of its face, in In, Yb at 1.1 Å, In at 2.2 Å", "Ta₂N ends, before relaxing and in one cell of its face, in Ta₃, N at 1.2 Å, Ta₃ at 2.4 Å", "the potential has no spin, and was given Ca in place of Yb"], "other_endings": ["in the same DFT with Ta₂N ending in N, Ta₃ at 1.2 Å, N at 2.5 Å (the cut goes through a plane of N₂, and leaves it partly filled, with N), which ranks 0.20 J/m² behind: contact potential +0.55 eV and work of separation 2.54 J/m², with a bare work function of 4.84 eV for Ta₂N and N–Yb nearest across (its joined cell's furthest atom, of In, moved 1.69 Å; less sure, for a rearranged joined cell)", "in the same DFT with YbIn ending in Yb, In at 1.1 Å, Yb at 2.2 Å, which ranks 0.39 J/m² behind: contact potential +2.34 eV and work of separation 2.57 J/m², with a bare work function of 2.58 eV for YbIn and Ta–Yb nearest across (its joined cell's furthest atom, of In, moved 0.56 Å)"], "bonding": "shortest distance across 2.97 Å (Ta–In, the film's atom first); contacts within 1.17 times their covalent radii and 0.7 Å of both atoms' shortest: Ta–In 24.8 per nm² at 2.97–3.03 Å, Ta–Yb 12.4 per nm² at 3.64–3.66 Å", "structure": {"cell_A": [[5.29, 0.0, 0.0], [-2.645, 4.582, 0.0], [0.0, 0.0, 40.96]], "symbols": "Yb In Yb In Yb In Yb In Yb In Yb In N N Ta Ta Ta N Ta Ta Ta N N Ta Ta Ta N Ta Ta Ta N N Ta Ta Ta N Ta Ta Ta", "substrate_atoms": 12, "positions_from_the_learned_potential_A": [[5.29, 0.0, 6.69], [-0.0, 3.06, 7.82], [2.64, 1.53, 8.91], [0.0, 0.0, 9.99], [-0.0, 3.05, 11.15], [2.65, 1.53, 12.27], [-0.0, 0.0, 13.35], [-0.0, 3.06, 14.38], [2.64, 1.53, 15.57], [2.63, 4.58, 18.69], [-0.01, 3.06, 17.75], [2.63, 1.53, 18.75], [2.62, 1.52, 34.27], [-0.02, 3.05, 34.27], [1.72, 3.02, 33.33], [-0.87, 4.58, 33.33], [4.36, 1.56, 33.33], [2.62, 4.58, 32.1], [0.86, 1.53, 30.92], [0.85, 4.58, 30.92], [3.5, 3.05, 30.92], [2.62, 1.52, 29.68], [-0.03, 3.05, 29.68], [1.73, 3.05, 28.43], [-0.91, 4.58, 28.43], [4.38, 1.53, 28.43], [2.62, 4.58, 27.22], [0.85, 1.52, 26.01], [0.85, 4.58, 26.01], [3.5, 3.05, 26.01], [2.62, 1.53, 24.76], [-0.03, 3.05, 24.76], [1.74, 3.06, 23.53], [-0.92, 4.58, 23.54], [4.38, 1.51, 23.53], [2.62, 4.58, 22.33], [0.85, 1.57, 21.12], [0.82, 4.54, 21.11], [-1.74, 3.04, 21.12]], "relaxed_positions_A": [[5.29, 0.0, 6.69], [-0.0, 3.06, 7.82], [2.64, 1.53, 8.91], [0.0, 0.0, 9.99], [-0.0, 3.05, 11.15], [2.65, 1.53, 12.27], [0.0, 0.0, 13.35], [-0.01, 3.05, 14.45], [2.63, 1.52, 15.5], [2.61, 4.58, 18.64], [-0.03, 3.05, 17.82], [2.62, 1.52, 18.64], [2.62, 1.52, 34.18], [-0.02, 3.05, 34.18], [1.72, 3.02, 33.24], [-0.87, 4.57, 33.24], [4.36, 1.56, 33.24], [2.62, 4.58, 32.01], [0.86, 1.52, 30.83], [0.85, 4.57, 30.83], [3.5, 3.05, 30.83], [2.62, 1.52, 29.59], [-0.03, 3.05, 29.59], [1.73, 3.05, 28.34], [-0.91, 4.58, 28.34], [4.38, 1.53, 28.34], [2.62, 4.58, 27.13], [0.86, 1.52, 25.93], [0.86, 4.58, 25.92], [3.5, 3.05, 25.93], [2.62, 1.53, 24.68], [-0.03, 3.05, 24.68], [1.74, 3.06, 23.45], [-0.92, 4.58, 23.45], [4.39, 1.52, 23.45], [2.62, 4.58, 22.23], [0.87, 1.59, 21.04], [0.79, 4.57, 21.05], [-1.75, 3.01, 21.04]], "largest_force_eV_per_A": 0.042}, "notes_on_the_results": {"warnings": ["The joined cell has rearranged, moving an atom of In in YbIn by 2.1 Å, and another search could end elsewhere.", "The crystals have begun to react or mix, and the values include that. These atoms have lost at least half of their shortest bonds to their own crystal, and are bonded to the other: 1 In of YbIn (from Yb to Ta)."]}, "run_times": ["structure search with the learned potential PET-MAD and D3 (39 atoms): 120 s on 16 vCPUs (Intel Xeon).", "r²SCAN+rVV10 relaxation of a slab in our DFT code, 5 runs (12 to 39 atoms): 102 to 474 s each on 16 vCPUs (AMD EPYC, Intel Xeon).", "r²SCAN+rVV10 single point of a slab in our DFT code, 5 runs (12 to 39 atoms): 88 to 464 s each on 16 vCPUs (AMD EPYC, Intel Xeon).", "r²SCAN+rVV10 relaxation of a slab in our DFT code, 2 runs (27 atoms): 37 to 53 s each on 16 vCPUs (AMD EPYC).", "r²SCAN+rVV10 single point of a slab in our DFT code, 2 runs (27 atoms): 25 to 43 s each on 16 vCPUs (AMD EPYC)."]}